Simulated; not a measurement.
{"material": "amorphous Si₈₅B₁₅ oxide", "family": "silicate glasses and oxynitrides", "design": {"base": "Si", "second": "B", "second_percent": 15, "third": null, "third_percent": 0, "fourth": null, "fourth_percent": 0, "nitrogen": 0}, "nominal_atomic_percent": {"B": 5.13, "O": 65.81, "Si": 29.06}, "method": "One cell of this glass, which learned potentials quenched from the melt and DFT then relaxed. One cell's values scatter about the glass's. Springs kept the hot anions from pairing. So fast a quench leaves more disorder than a real glass has, and the composition may really crystallise or unmix. VASP then calculated the cells in r²SCAN+rVV10 at one k-point, without spin. A cell counts as relaxed if no force is over 0.15 eV/Å. A learned potential proposes how the ions follow a strain or a field, and directions in which it slides are pinned. That can leave one cell's modulus a fifth too high. The moduli are Voigt's averages, an upper bound. Neighbours are counted within 1.32 times the cation's usual distance to its three nearest anions, and their means are over the cations. The mean bond length averages each kind of bond's median. The formation energy is from the elements' crystals and molecules, whose runs had their own cutoff and k-meshes, with no correction. The electrons' responses are plain r²SCAN's. The spectrum is of independent electrons on a finer mesh, with the empty bands raised by HSE06's shift. Tauc's line is fitted where α is 30,000 to 200,000 per cm, and no gap is given where it ends well below the cells' lowest transitions. The index is at 633 nm, from ε∞ in a finite field, with that spectrum's dispersion.", "check_against_measurements": {"summary": "Against measurements on dense films and bulk glasses of oxides and oxynitrides, this method's mean error, and its root-mean-square error in a change, were: density 1% low and 5% (45 cases); Young's modulus 18% low and 21% (29 cases); index 1% high and 3% (34 cases); dielectric constant κ 3% low and 37% (76 cases); Tauc gap 13% low and 23% (31 cases, and 1 with no value). Over amorphous materials of all sorts, they were 1% high and 2% for 50 bond lengths, and 1% high and 13% for 53 coordination numbers. No formation energy or thermal conductivity was compared.", "properties": {"density": {"bar": "met", "least_change_taken_as_resolved": "12%"}, "Young's modulus": {"bar": "missed, with an error in a change of 21% (23% among films), against a bar of 11% and 64% for predicting no change", "least_change_taken_as_resolved": "26%"}, "refractive index": {"bar": "missed, with an error in a change of 4.1% among films, against a bar of 3.5% and 19% for predicting no change", "least_change_taken_as_resolved": "7%"}, "dielectric constant κ": {"bar": "missed, with an error in a change of 37% (45% among films), against a bar of 15% and 90% for predicting no change", "least_change_taken_as_resolved": "45%"}, "Tauc gap": {"bar": "missed, with an error in a change of 23%, against a bar of 9% and 39% for predicting no change", "least_change_taken_as_resolved": "26%"}, "mean bond length": {"bar": "missed, with an error in a change of 2.7% among films, against a bar of 2% and 22% for predicting no change", "least_change_taken_as_resolved": "4%"}, "mean coordination number": {"bar": "missed, with an error in a change of 13% (15% among films), against a bar of 10% and 69% for predicting no change", "least_change_taken_as_resolved": "17%"}}}, "atoms_in_the_cell": {"B": 6, "O": 67, "Si": 29}, "density_g_per_cm3": 2.231, "youngs_modulus_gpa": 59.192, "mean_coordination": 3.829, "mean_bond_length_angstrom": 1.585, "formation_energy_ev_per_atom": -2.913, "bulk_modulus_gpa": 36.755, "shear_modulus_gpa": 24.031, "failures": [], "structure_from_the_learned_potential": {"cubic_cell_side_angstrom": 11.336, "positions_angstrom": {"B": [[11.176, 1.24, 8.953], [3.647, 3.956, 9.444], [2.949, 8.902, 7.217], [10.321, 6.724, 11.067], [1.351, 0.838, 4.287], [3.214, 5.849, 11.056]], "O": [[4.552, 1.173, 2.803], [2.575, 5.362, 5.894], [10.464, 3.635, 0.617], [5.565, 10.754, 6.592], [0.739, 0.009, 3.391], [3.859, 8.225, 6.445], [7.864, 4.0, 0.767], [5.249, 6.747, 4.712], [2.196, 4.924, 3.373], [6.183, 1.788, 4.766], [1.843, 2.994, 6.673], [0.42, 6.408, 4.471], [0.722, 10.068, 1.052], [5.865, 6.825, 9.373], [9.541, 6.111, 0.665], [6.648, 11.02, 3.366], [6.92, 1.926, 2.047], [10.629, 9.654, 7.738], [2.255, 1.794, 3.861], [6.882, 8.401, 2.843], [1.061, 0.701, 5.612], [9.475, 9.976, 1.01], [9.29, 7.083, 4.109], [1.626, 8.566, 7.184], [4.773, 9.249, 4.188], [0.992, 1.084, 8.24], [5.393, 9.695, 1.324], [3.247, 4.549, 8.289], [3.424, 9.917, 8.011], [7.248, 9.328, 5.233], [6.566, 8.589, 7.645], [5.877, 4.236, 4.464], [11.026, 8.712, 5.345], [8.162, 10.644, 7.344], [4.422, 3.32, 6.3], [3.723, 4.671, 10.589], [8.785, 1.681, 0.085], [4.655, 5.377, 2.497], [5.044, 9.221, 10.204], [3.265, 3.23, 1.782], [8.474, 7.215, 8.765], [2.779, 7.404, 4.207], [2.608, 5.771, 0.938], [7.042, 10.894, 11.086], [2.316, 0.805, 1.44], [8.552, 4.891, 5.254], [9.039, 9.915, 9.757], [10.98, 8.369, 2.682], [9.99, 0.717, 8.527], [3.945, 2.622, 9.526], [9.468, 4.704, 2.813], [10.874, 7.939, 0.024], [5.254, 0.584, 8.782], [6.292, 2.339, 10.739], [7.596, 8.475, 0.253], [10.552, 6.12, 9.851], [3.428, 7.04, 10.41], [10.779, 7.045, 7.396], [11.041, 1.17, 1.302], [7.052, 3.405, 6.721], [11.21, 1.916, 10.136], [5.467, 7.215, 0.634], [3.33, 0.867, 6.955], [7.201, 5.877, 3.116], [9.201, 4.905, 7.795], [6.917, 5.979, 7.1], [4.567, 0.438, 11.165]], "Si": [[9.437, 10.553, 8.325], [1.803, 1.393, 6.881], [6.372, 8.365, 1.325], [5.461, 10.434, 11.231], [10.814, 9.043, 1.222], [5.029, 1.564, 10.069], [0.871, 0.167, 1.768], [9.784, 6.304, 8.44], [5.874, 3.137, 5.612], [6.906, 9.855, 6.717], [10.364, 2.081, 0.172], [3.048, 4.061, 6.749], [7.419, 2.439, 0.58], [0.031, 8.493, 6.918], [6.094, 1.187, 3.246], [7.952, 4.77, 6.739], [6.36, 9.532, 3.898], [3.187, 4.808, 2.119], [8.636, 5.642, 3.836], [5.72, 5.6, 3.675], [9.312, 4.606, 1.204], [6.945, 7.149, 8.22], [1.976, 6.019, 4.528], [10.785, 7.673, 4.129], [8.328, 9.878, 11.19], [3.112, 1.773, 2.46], [4.388, 11.183, 7.616], [4.95, 7.604, 10.451], [4.153, 7.923, 4.888]]}}, "structure_relaxed_by_dft": {"cubic_cell_side_angstrom": 11.325, "positions_angstrom": {"B": [[11.178, 1.24, 8.953], [3.656, 3.963, 9.431], [2.946, 8.89, 7.21], [10.308, 6.723, 11.055], [1.354, 0.83, 4.292], [3.201, 5.849, 11.045]], "O": [[4.559, 1.162, 2.79], [2.57, 5.371, 5.886], [10.461, 3.641, 0.622], [5.562, 10.744, 6.578], [0.741, 0.0, 3.394], [3.853, 8.211, 6.433], [7.859, 4.003, 0.766], [5.244, 6.732, 4.707], [2.191, 4.917, 3.372], [6.179, 1.776, 4.762], [1.839, 2.999, 6.669], [0.413, 6.411, 4.464], [0.72, 10.058, 1.048], [5.851, 6.819, 9.36], [9.519, 6.116, 0.661], [6.657, 11.001, 3.349], [6.924, 1.927, 2.048], [10.613, 9.635, 7.744], [2.267, 1.783, 3.865], [6.881, 8.383, 2.834], [1.07, 0.691, 5.619], [9.458, 9.975, 1.016], [9.271, 7.086, 4.12], [1.623, 8.55, 7.178], [4.777, 9.236, 4.179], [1.007, 1.091, 8.242], [5.374, 9.673, 1.329], [3.254, 4.561, 8.277], [3.426, 9.905, 8.003], [7.249, 9.311, 5.226], [6.561, 8.583, 7.638], [5.868, 4.22, 4.445], [11.013, 8.715, 5.343], [8.155, 10.641, 7.333], [4.411, 3.323, 6.283], [3.717, 4.669, 10.584], [8.786, 1.681, 0.091], [4.646, 5.376, 2.485], [5.031, 9.216, 10.198], [3.266, 3.223, 1.784], [8.464, 7.203, 8.76], [2.777, 7.401, 4.186], [2.591, 5.764, 0.938], [7.023, 10.892, 11.097], [2.319, 0.796, 1.441], [8.535, 4.885, 5.248], [9.019, 9.916, 9.75], [10.961, 8.365, 2.679], [9.991, 0.719, 8.52], [3.962, 2.628, 9.502], [9.47, 4.707, 2.816], [10.858, 7.94, 0.019], [5.256, 0.573, 8.779], [6.295, 2.331, 10.729], [7.585, 8.467, 0.244], [10.542, 6.111, 9.841], [3.412, 7.042, 10.399], [10.763, 7.033, 7.381], [11.035, 1.176, 1.318], [7.039, 3.395, 6.717], [11.208, 1.909, 10.14], [5.46, 7.197, 0.626], [3.337, 0.871, 6.948], [7.195, 5.867, 3.104], [9.189, 4.89, 7.793], [6.908, 5.973, 7.088], [4.55, 0.446, 11.157]], "Si": [[9.427, 10.55, 8.319], [1.809, 1.398, 6.881], [6.363, 8.346, 1.319], [5.44, 10.427, 11.232], [10.797, 9.039, 1.219], [5.029, 1.564, 10.058], [0.872, 0.164, 1.772], [9.775, 6.291, 8.431], [5.864, 3.128, 5.602], [6.904, 9.846, 6.708], [10.364, 2.085, 0.183], [3.043, 4.07, 6.74], [7.419, 2.44, 0.581], [0.031, 8.483, 6.916], [6.099, 1.178, 3.24], [7.94, 4.758, 6.736], [6.365, 9.516, 3.888], [3.179, 4.802, 2.115], [8.627, 5.642, 3.834], [5.714, 5.588, 3.663], [9.305, 4.612, 1.206], [6.936, 7.141, 8.212], [1.97, 6.02, 4.518], [10.767, 7.677, 4.127], [8.312, 9.877, 11.183], [3.118, 1.765, 2.461], [4.389, 11.171, 7.608], [4.935, 7.599, 10.437], [4.151, 7.911, 4.878]]}}, "run_times": ["melt and quench on the learned potential PET-MAD-S 1.6, 2 runs (102 atoms): 2,970 to 3,012 s each on 4 vCPUs (Intel Xeon).", "r²SCAN+rVV10 relaxation in VASP, 6 runs (97 to 102 atoms): 236 to 452 s each on 16 vCPUs (AMD EPYC, Intel Xeon).", "r²SCAN response to a field in VASP, 4 runs (97 to 102 atoms): 976 to 2,209 s each on 16 vCPUs (AMD EPYC).", "r²SCAN response to a field in VASP (again, by damped steps, as the Born charges had missed their sum rule), 4 runs (97 to 102 atoms): 1,609 to 3,538 s each on 16 vCPUs (AMD EPYC, Intel Xeon).", "r²SCAN+rVV10 force constants in VASP, 4 runs (97 to 102 atoms): 440 to 797 s each on 16 vCPUs (AMD EPYC, Intel Xeon).", "r²SCAN+rVV10 elastic constants in VASP, 6 runs (97 to 102 atoms): 804 to 1,221 s each on 16 vCPUs (AMD EPYC, Intel Xeon).", "HSE06 levels in VASP, 4 runs (97 to 102 atoms): 103 to 170 s each on 16 vCPUs (AMD EPYC, Intel Xeon).", "r²SCAN optical spectrum in VASP, 4 runs (97 to 102 atoms): 364 to 620 s each on 16 vCPUs (AMD EPYC).", "melt and quench on the learned potential PET-MAD-S 1.6 (with VASP's single points, to correct its pressure), 4 runs (97 to 102 atoms): 2,689 to 2,757 s each on 4 vCPUs (Intel Xeon)."]}